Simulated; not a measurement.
{"formula": "Tl2NpTe2O8", "space_group": "P-1", "property": "magnetic ground state among collinear orders", "method": {"name": "r²SCAN+U (U = 1 eV on Np)", "program": "dft", "known_error": "Our tests don't give its error for the magnetic order of a compound of Np or Pu, and it can choose the wrong order, or give one to a crystal that really has none."}, "notes": ["The moments are spins alone, and a site's is that within a sphere whose radius is about 0.4 of its atom's shortest bond.", "A label such as O1 counts that element's sites, in the structure's order.", "The values with spin–orbit coupling rest on a further run, with no atom moved and the spins started along c. All the others leave it out. A small change in an actinide's spin doesn't show that the coupling matters little.", "The moments on neptunium are the spins alone, without the orbital moment, which opposes the spin and is usually as large or larger. The real moments on neptunium, and their order, may be quite different, or they may vanish.", "With spin–orbit coupling a gap in r²SCAN+U is usually too narrow, so it needn't be nearer the real one than the gap without."], "caution": "Some of these results are doubtful; see the notes after them.", "structure": {"cell": {"a": 7.529, "b": 7.957, "c": 9.084, "alpha": 92.83, "beta": 107.94, "gamma": 108.1}, "sites": [["Tl", "2i", 0.037, 0.418, 0.1844], ["Tl", "2i", 0.2865, 0.4304, 0.5978], ["Np", "2i", 0.1203, 0.9412, 0.2154], ["Te", "2i", 0.3334, 0.9067, 0.6301], ["Te", "2i", 0.3868, 0.2863, 0.9837], ["O", "2i", 0.0168, 0.0776, 0.3027], ["O", "2i", 0.1657, 0.7864, 0.4291], ["O", "2i", 0.1682, 0.1436, 0.05], ["O", "2i", 0.1764, 0.3044, 0.814], ["O", "2i", 0.2269, 0.8086, 0.1286], ["O", "2i", 0.2795, 0.7144, 0.737], ["O", "2i", 0.4243, 0.1124, 0.3784], ["O", "2i", 0.4314, 0.4958, 0.1175]], "relaxed_in": "r²SCAN+U (U = 1 eV on Np)", "starting_structure": "a guess, made by putting other elements into another crystal's structure, and relaxing or resizing it with learned potentials"}, "values": {"magnetic_order": "antiferromagnetic", "kind_of_order_is_decided_in_this_method": true, "net_moment_μB_per_formula_unit": 0.0, "site_moments_μB": {"Np": [0.83, -0.83], "O1": [0.04, -0.04], "O5": [0.04, -0.04]}, "with_spin_orbit": {"sizes_of_spin_moments_μB": {"Np": 0.75}}, "without_it_on_the_same_k_points": {"sizes_of_spin_moments_μB": {"Np": 0.83}}, "list_of_orders": [{"order": "spins opposed in all of the Np–Np pairs at 4.06 Å, none at 6.10 Å, all at 6.19 Å and all at 7.27 Å", "energy_meV_per_magnetic_atom": -0.6}, {"order": "spins opposed in all of the Np–Np pairs at 4.06 Å, all at 6.10 Å, all at 6.19 Å and none at 7.27 Å", "energy_meV_per_magnetic_atom": -0.6}, {"order": "the ground state's order (spins opposed in all of the Np–Np pairs at 4.06 Å, all at 6.10 Å, all at 6.19 Å and all at 7.27 Å)", "energy_meV_per_magnetic_atom": -0.6}, {"order": "spins opposed in all of the Np–Np pairs at 4.06 Å, none at 6.10 Å, all at 6.19 Å and none at 7.27 Å", "energy_meV_per_magnetic_atom": -0.5}, {"order": "parallel spins", "energy_meV_per_magnetic_atom": 0}]}, "ground_state": {"method": "r²SCAN+U", "program": "dft", "energy_above_hull_meV_per_atom": 14}, "notes_on_the_results": {"notes": ["By their coarse meshes of k-points, the list's energies can be several meV off.", "The lowest orders that were compared lie within 1 meV per magnetic atom of each other, so in this method the crystal would order only below about 10 K, if at all, unless other pairs of spins couple more strongly.", "Spins are opposed in all of the Np–Np pairs at 4.06 Å. The spins form alternating (001) layers, 3.7 to 4.9 Å apart.", "This is the lowest state found from 17 collinear starts. The list's distances and energies, per Np, are from rougher runs with fewer k-points, on the structure relaxed from parallel spins. With the full k-points, and relaxed only where that promised a gain, this state lies 0.5 meV per Np below parallel spins. Relaxing this order promised next to no gain, so its structure is the one to which the parallel start relaxed. The list leaves out further states, from −0.5 up.", "The electrons with a U may settle in several states, and this is the lowest that a search found in this cell."]}}